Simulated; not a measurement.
{"formula": "AgPdAsO6", "space_group": "P-31c", "property": "Bader charges", "method": {"name": "r²SCAN, with Bader's analysis of the density", "program": "our DFT code", "known_error": "In our tests on over 100 crystals, our DFT code's and VASP's mean charges of an element differed by 0.01 e in the median, and by about 0.3 e at most, in perchlorates, where our DFT code's match a calculation with all the electrons."}, "notes": ["A Bader charge is not an oxidation state: in a salt it's usually smaller, and in an alloy it also counts how the atoms share the space.", "Our own script averages the atoms' charges, and gives any maximum of the density on a bond between two like atoms of a non-metal or metalloid to those atoms.", "The remaining notes are on the crystal's structure and ground state.", "r²SCAN can choose the wrong magnetic order, or give one to a crystal that really has none."], "caution": "The crystal's structure or ground state is in some doubt; see the notes after the results.", "values": {"mean_charges_e": {"Ag": 1.29, "Pd": 1.59, "As": 2.83, "O": -0.95}, "mean_basin_volumes_Å3": {"Ag": 13.7, "Pd": 10.6, "As": 6.0, "O": 11.4}}, "structure": {"cell": {"a": 5.002, "c": 9.12}, "sites": [["Ag", "2b", 0, 0, 0], ["Pd", "2c", "1/3", "2/3", 0.25], ["As", "2d", "2/3", "1/3", 0.25], ["O", "12i", 0.0197, 0.3772, 0.6353]], "relaxed_in": "r²SCAN", "starting_structure": "a calculated one from the Alexandria database"}, "ground_state": {"method": "r²SCAN", "program": "our DFT code", "energy_above_hull_meV_per_atom": 92, "magnetic_order": "antiferromagnetic", "kind_of_order_is_decided_in_this_method": false}, "notes_on_the_results": {"notes": ["The remaining notes are on the crystal's structure and ground state.", "The magnetic order is undecided, since the states that were compared may fill their orbitals differently.", "Without a U, the gap in r²SCAN of a compound with moments on an open d shell can be several times too narrow."]}, "run_times": {"this_property": ["Our DFT code, r²SCAN single point with Bader charges (18 atoms, 256 k-points, spin-polarised): 31 s on 16 vCPUs (AMD EPYC)."]}}